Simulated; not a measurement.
{"formula": "K2Hg3IrO6", "space_group": "C2/m", "property": "Bader charges", "method": {"name": "r²SCAN, with Bader's analysis of the density", "program": "our DFT code", "known_error": "In our tests on over 100 crystals, our DFT code's and VASP's mean charges of an element differed by 0.01 e in the median, and by about 0.3 e at most, in perchlorates, where our DFT code's match a calculation with all the electrons."}, "notes": ["Sites are numbered by element in the order of the structure's list, and are given only where an element's atoms differ by 0.05 e or more.", "A Bader charge is not an oxidation state: in a salt it's usually smaller, and in an alloy it also counts how the atoms share the space.", "Our own script averages the atoms' charges, and gives any maximum of the density on a bond between two like atoms of a non-metal or metalloid to those atoms.", "Electrons between the atoms, as in an electride, count as an atom's unless the density has a maximum there.", "The values leave out spin–orbit coupling.", "The remaining notes are on the crystal's structure and ground state.", "The ground state's band edges weren't searched for again with spin–orbit coupling, so its gap with that may be too wide. The ground state's two gaps alone don't show whether spin–orbit coupling has inverted the bands.", "Without a U, r²SCAN can turn an insulating oxide or halide with moments into a metal.", "The magnetic orders were compared without spin–orbit coupling, which is strong on Ir, and can change which is lowest.", "r²SCAN can give a metal moments that are too large, or that the real one lacks, and can choose the wrong order."], "structure": {"cell": {"a": 6.017, "b": 11.289, "c": 5.867, "beta": 108.61}, "sites": [["K", "4g", 0, 0.176, 0], ["Hg", "2c", 0, 0, 0.5], ["Hg", "4h", 0, 0.3586, 0.5], ["Ir", "2b", 0, 0.5, 0], ["O", "4i", 0.2838, 0, 0.1817], ["O", "8j", 0.1892, 0.3805, 0.2348]], "relaxed_in": "r²SCAN", "starting_structure": "a calculated one from the Alexandria database"}, "values": {"mean_charges_e": {"K": 0.84, "Hg": 0.78, "Ir": 1.94, "O": -0.99}, "charges_of_unlike_sites_e": {"O1": -1.03, "O2": -0.97}, "mean_basin_volumes_Å3": {"K": 17.4, "Hg": 22.4, "Ir": 11.7, "O": 12.5}}, "ground_state": {"method": "r²SCAN", "program": "our DFT code", "energy_above_hull_meV_per_atom": 71, "magnetic_order": "antiferromagnetic"}, "run_times": {"this_property": ["Our DFT code, r²SCAN single point with Bader charges (24 atoms, 288 k-points, spin-polarised): 3.5 min on 16 vCPUs (Intel Xeon)."]}}